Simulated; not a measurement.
{"formula": "La4AuGa12", "space_group": "Im-3m", "property": "optical response and colour of a metal", "method": {"name": "r²SCAN", "program": "dft", "known_error": "In our tests on 21 metals, its reflectance near 633 nm missed the measured one by 4 percentage points in the median, but by 19 to 28 in copper, TiN and AuAl₂, and in an earlier test by 38 in VN."}, "notes": ["The spectrum is that of independent particles, without local fields or spin–orbit coupling. The free electrons' damping isn't calculated, but taken as 0.1 eV. The transitions between bands are smeared by 0.1 eV, and their lifetimes, which would smooth peaks and dips, are left out.", "A reflectance is a flat surface's at normal incidence, and the colour is that of its mirror reflection in daylight. They and ε are means over polarisations. The film is free-standing and has that mean ε, and the sunlight is AM1.5G. The sphere is far smaller than the wavelength, and a value for a range is a mean over photon energy.", "r²SCAN misplaces the f levels of La, so the transitions from or to them are unreliable.", "The lowest plasmon is taken as the first energy at which ε₁ rises through zero with an ε₂ under 2, or under 5 if that zero is sharp. The strongest peak of energy loss can lie far higher. Over 8 eV ε₁ often grazes zero, so the plasmon can be many eV wide, and another zero could have counted. Its energy hasn't been tested against measurement."], "structure": {"cell": {"a": 8.927}, "sites": [["La", "8c", 0.25, 0.25, 0.25], ["Au", "2a", 0, 0, 0], ["Ga", "12d", 0.25, 0, 0.5], ["Ga", "12e", 0.309, 0, 0]], "relaxed_in": "r²SCAN", "starting_structure": "a calculated one from the Alexandria database"}, "values": {"unscreened_plasma_energy_of_free_electrons_eV": 3.92, "lowest_plasmon_eV": 13.42, "interband_onset_eV": null, "reflectance_percent": {"450 nm": 64, "550 nm": 70, "633 nm": 69, "650 nm": 69}, "permittivity_at_633_nm": {"ε1": -14, "ε2": 30}, "interband_ε2": {"0.5 eV": 96, "0.75 eV": 77, "1 eV": 49, "1.25 eV": 46, "1.5 eV": 43, "2 eV": 29, "3 eV": 13, "5 eV": 7.9}, "plasmonic_quality_−ε1/ε2_at_633_nm": 0.47, "colour_CIELAB": {"L*": 87, "a*": -3, "b*": 4, "C*": 5}, "sunlight_absorbed_by_an_opaque_piece_percent": 31, "daylight_through_a_10_nm_film_percent": 16, "absorption_of_a_small_sphere_in_water_um2_per_um3": {"400 to 700 nm": 13, "700 to 1350 nm": 3.2}, "mean_interband_ε2_from_800_to_2500_nm": 59}, "ground_state": {"method": "r²SCAN", "program": "dft", "energy_above_hull_meV_per_atom": 95, "magnetic_order": "none"}, "notes_on_the_results": {"notes": ["With the transitions between bands, the lowest plasmon lies at 13.42 eV, where the mean ε₁ rises through zero and ε₂, with the free electrons' part, is 0.29.", "The mean ε₂ of the transitions between bands is already over 1 at 0.3 eV, the lowest energy that is looked at, so no onset is given. A clear window, in which it stays under 1 just above the plasmon, is looked for only where the plasmon lies under 5 eV.", "The absorption of a small sphere of it in water has no strong, clear peak between 0.5 and 5 eV, but rises to 67 μm² per μm³ by 5 eV. The sphere's plasmon needs ε₁ near −3.5 and a small ε₂."]}, "run_times": {"this_property": ["r²SCAN single point with independent-particle optics (17 atoms, 6×6×6 k-mesh, 260 bands, k·p interpolation between the k-points): 2.8 min on 4 vCPUs (Intel Xeon)."]}}